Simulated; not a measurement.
{"material": "amorphous Hf₀.₅Ti₀.₅O₁.₄₅N₀.₃₆ on GaN", "family": "amorphous insulators on GaN and silicon carbide", "design": {"channel": "GaN", "host": "Hf", "guest": "Ti", "share": 0.5, "nitrogen": 0.2}, "what": "one cell of amorphous Hf₀.₅Ti₀.₅O₁.₄₅N₀.₃₆", "formula": "Hf19Ti19N14O55", "method": "Quenched from the melt with the learned potential PET-MAD, which also gave the vibrations, and relaxed with its cell in r²SCAN (our DFT code). The gap with vibrations is from one snapshot, so its difference from the gap at rest is noisy. A gap is at Γ. It passes over one filled level for every 20 anions, and up to as many empty ones that are spread over fewer than ten atoms. The optical permittivity is from r²SCAN in VASP.", "check_against_measurements": {"summary": "Barriers for holes were compared with 18 photoemission values from three groups, mostly of simple oxides on GaN. A change of insulator within one group's values was 0.63 eV off, against 1.03 eV for predicting no change, but among the metal oxides alone it was hardly better than predicting no change. Barriers for electrons failed the same check (1.6 eV off, no better than no change), and oxynitrides, the interface's own dipole and the other properties are unchecked.", "properties": {"barrier for holes": {"bar": "missed, with an error in a change of 0.63 eV, where 0.5 was allowed and predicting no change gives 1.03", "least_change_taken_as_resolved": "0.65 eV"}}, "failed": {"barrier for electrons": "an error in a change of 1.63 eV, against a bar of 0.50 and 1.60 for predicting no change"}}, "known_limit": "Against 12 measured cases on GaN and SiC, ten of this method's conduction edges were within about 0.8 eV, as often high as low. MgO's was about 3 eV too low, and that of an oxide of Al and Ti 1.5 eV too high. So a change in the barrier for electrons between insulators was no better than predicting none.", "caveats": ["By our own rule, a cell is partly crystallised if its cations' strongest Bragg peak is over half a perfect crystal's. Glassy ones have 0.15 to 0.4 of it, and some lie between.", "The hybrid's gaps of these glasses can miss those of real films by about 2 eV either way. Silica's is 9.9 eV against a measured 8.9 (Afanas'ev and Stesmans, 2000), and MgO's barriers on GaN are 2.3 eV for holes and 0.1 for electrons, against a measured 1.2 and 2.8 (Supardan and colleagues, 2019)."], "quench_ps": 14.7, "partly_crystallised": false, "density_g_cm3": 6.523, "optical_permittivity_zz": 5.116, "gap_ev": {"r2scan": 2.758, "hse06": 3.639, "dielectric_dependent_pbe0": 3.942, "dielectric_dependent_pbe0_with_vibrations": 3.983}, "cations": {"Hf": {"anions_around": 6.263, "median_bond_angstrom": 2.119}, "Ti": {"anions_around": 5.474, "median_bond_angstrom": 1.945}}, "largest_force_left_ev_angstrom": 0.045, "structure_from_learned_potential": {"lattice_angstrom": [[11.122, 0.0, 0.0], [0.0, 11.122, 0.0], [0.0, 0.0, 11.122]], "sites_fractional": [["Ti", 0.4348, 0.1658, 0.6034], ["Hf", 0.7426, 0.7948, 0.1576], ["Ti", 0.6385, 0.172, 0.7665], ["O", 0.0192, 0.6747, 0.3633], ["Hf", 0.7405, 0.3187, 0.219], ["O", 0.6642, 0.1087, 0.9186], ["Hf", 0.6263, 0.6065, 0.4014], ["Ti", 0.2216, 0.3754, 0.7451], ["O", 0.1152, 0.2291, 0.4485], ["N", 0.1134, 0.3046, 0.1044], ["O", 0.8971, 0.2232, 0.2081], ["Ti", 0.5305, 0.3185, 0.0428], ["O", 0.217, 0.0568, 0.4915], ["O", 0.5448, 0.3622, 0.8625], ["O", 0.9926, 0.0638, 0.3389], ["O", 0.037, 0.1053, 0.7084], ["O", 0.205, 0.454, 0.5897], ["N", 0.0482, 0.4258, 0.3352], ["Hf", 0.5745, 0.7733, 0.9353], ["Ti", 0.1888, 0.1182, 0.7667], ["Hf", 0.9588, 0.256, 0.8394], ["Hf", 0.8222, 0.0621, 0.2754], ["O", 0.7752, 0.7212, 0.9958], ["O", 0.3879, 0.2339, 0.4061], ["Ti", 0.4443, 0.6095, 0.142], ["N", 0.9016, 0.7585, 0.6674], ["O", 0.3011, 0.4309, 0.2755], ["Hf", 0.1669, 0.5592, 0.2911], ["Ti", 0.5364, 0.4375, 0.6291], ["O", 0.4773, 0.0266, 0.2517], ["O", 0.8633, 0.9415, 0.1317], ["Ti", 0.8114, 0.5852, 0.6276], ["N", 0.364, 0.765, 0.5733], ["N", 0.2274, 0.1214, 0.2213], ["O", 0.2574, 0.4559, 0.893], ["O", 0.5855, 0.6388, 0.5877], ["Ti", 0.2518, 0.904, 0.5539], ["O", 0.6588, 0.9136, 0.0375], ["Ti", 0.9363, 0.7805, 0.5056], ["Ti", 0.2843, 0.6069, 0.6228], ["O", 0.2612, 0.9656, 0.7118], ["O", 0.3712, 0.6548, 0.9704], ["O", 0.2487, 0.6189, 0.4433], ["N", 0.6958, 0.4594, 0.665], ["Ti", 0.4382, 0.3766, 0.3317], ["Ti", 0.3564, 0.7406, 0.3849], ["O", 0.7438, 0.0904, 0.6755], ["O", 0.6952, 0.1227, 0.1445], ["N", 0.573, 0.2671, 0.6074], ["O", 0.3095, 0.894, 0.3749], ["Hf", 0.555, 0.9298, 0.3955], ["O", 0.2415, 0.0479, 0.9223], ["O", 0.8654, 0.4561, 0.1853], ["O", 0.4985, 0.4664, 0.4666], ["O", 0.4539, 0.9223, 0.0043], ["O", 0.7273, 0.4271, 0.3775], ["O", 0.0532, 0.363, 0.7173], ["N", 0.4914, 0.0865, 0.7441], ["O", 0.5888, 0.5876, 0.8904], ["O", 0.9275, 0.4028, 0.9445], ["Hf", 0.0499, 0.3737, 0.5286], ["O", 0.8452, 0.9257, 0.8544], ["O", 0.549, 0.3106, 0.2174], ["Hf", 0.0294, 0.0714, 0.5166], ["Ti", 0.5395, 0.0468, 0.0955], ["Hf", 0.7322, 0.4471, 0.8686], ["N", 0.5204, 0.7548, 0.3683], ["O", 0.0952, 0.8703, 0.536], ["O", 0.7854, 0.2895, 0.7909], ["O", 0.6247, 0.888, 0.5653], ["O", 0.1957, 0.6462, 0.7503], ["O", 0.7099, 0.9186, 0.3058], ["Hf", 0.8959, 0.7438, 0.8613], ["Ti", 0.8, 0.0272, 0.9876], ["Hf", 0.8897, 0.5461, 0.3539], ["Ti", 0.0058, 0.4267, 0.0917], ["O", 0.1502, 0.2423, 0.8767], ["N", 0.8952, 0.471, 0.537], ["O", 0.9164, 0.2282, 0.5463], ["O", 0.5236, 0.5334, 0.2591], ["N", 0.4379, 0.1759, 0.0365], ["N", 0.3981, 0.5089, 0.7131], ["O", 0.4482, 0.8079, 0.7991], ["O", 0.1154, 0.5592, 0.0995], ["O", 0.0542, 0.7331, 0.9305], ["Hf", 0.7759, 0.9145, 0.6751], ["Hf", 0.1947, 0.6243, 0.9346], ["Hf", 0.0721, 0.2301, 0.2715], ["Ti", 0.3233, 0.0851, 0.3503], ["N", 0.7983, 0.6745, 0.4759], ["O", 0.6667, 0.7978, 0.7722], ["O", 0.7342, 0.1935, 0.3791], ["O", 0.8764, 0.9435, 0.5148], ["N", 0.2896, 0.2318, 0.6863], ["O", 0.4456, 0.0322, 0.5008], ["Hf", 0.2459, 0.1847, 0.047], ["Hf", 0.392, 0.9744, 0.8455], ["O", 0.8431, 0.5767, 0.8061], ["O", 0.4363, 0.4525, 0.0531], ["Hf", 0.7585, 0.31, 0.5283], ["O", 0.9176, 0.1328, 0.9614], ["Ti", 0.4414, 0.5056, 0.879], ["Ti", 0.5286, 0.7757, 0.6462], ["O", 0.7514, 0.6495, 0.2608], ["O", 0.3136, 0.675, 0.2233], ["O", 0.5633, 0.7186, 0.1137], ["O", 0.6948, 0.3648, 0.0397]]}, "structure_after_r2scan": {"lattice_angstrom": [[11.233, -0.199, 0.187], [-0.199, 11.143, -0.231], [0.187, -0.231, 10.946]], "sites_fractional": [["Ti", 0.4371, 0.1656, 0.6104], ["Hf", 0.739, 0.7914, 0.1549], ["Ti", 0.638, 0.1696, 0.7747], ["O", 0.0233, 0.6716, 0.3682], ["Hf", 0.7405, 0.3188, 0.2192], ["O", 0.6497, 0.1135, 0.9314], ["Hf", 0.6279, 0.6063, 0.4069], ["Ti", 0.2251, 0.3805, 0.7485], ["O", 0.1039, 0.2276, 0.453], ["N", 0.1085, 0.307, 0.1039], ["O", 0.8953, 0.2256, 0.2046], ["Ti", 0.5337, 0.3137, 0.0383], ["O", 0.2159, 0.0581, 0.4743], ["O", 0.5473, 0.359, 0.863], ["O", 0.9846, 0.0662, 0.3353], ["O", 0.0398, 0.0997, 0.7007], ["O", 0.218, 0.4441, 0.5812], ["N", 0.0449, 0.4222, 0.3412], ["Hf", 0.5516, 0.774, 0.9304], ["Ti", 0.1854, 0.1242, 0.7708], ["Hf", 0.9444, 0.2485, 0.7938], ["Hf", 0.8178, 0.0661, 0.2757], ["O", 0.8214, 0.7158, 0.0166], ["O", 0.3919, 0.2291, 0.4069], ["Ti", 0.4536, 0.6019, 0.1463], ["N", 0.9142, 0.759, 0.6708], ["O", 0.2996, 0.4182, 0.2732], ["Hf", 0.17, 0.5455, 0.2862], ["Ti", 0.5348, 0.435, 0.6288], ["O", 0.4801, 0.0306, 0.2509], ["O", 0.859, 0.9546, 0.1223], ["Ti", 0.8213, 0.5891, 0.6332], ["N", 0.3492, 0.7691, 0.5712], ["N", 0.2269, 0.1335, 0.2187], ["O", 0.2656, 0.4515, 0.9057], ["O", 0.5552, 0.6425, 0.5875], ["Ti", 0.2608, 0.9137, 0.5501], ["O", 0.6574, 0.9053, 0.0266], ["Ti", 0.9478, 0.7816, 0.5078], ["Ti", 0.2914, 0.5973, 0.6196], ["O", 0.264, 0.9743, 0.7112], ["O", 0.3836, 0.6548, 0.9702], ["O", 0.2494, 0.6092, 0.4401], ["N", 0.6894, 0.4782, 0.6615], ["Ti", 0.4366, 0.3699, 0.3303], ["Ti", 0.3548, 0.7371, 0.3828], ["O", 0.7495, 0.0781, 0.7001], ["O", 0.6966, 0.1238, 0.1475], ["N", 0.5773, 0.2652, 0.6104], ["O", 0.3223, 0.8916, 0.3642], ["Hf", 0.5456, 0.9287, 0.3933], ["O", 0.2317, 0.0589, 0.9271], ["O", 0.8693, 0.4554, 0.1831], ["O", 0.4961, 0.4573, 0.4674], ["O", 0.4472, 0.9218, 0.0083], ["O", 0.7255, 0.4314, 0.3785], ["O", 0.0577, 0.3808, 0.7225], ["N", 0.49, 0.0882, 0.7478], ["O", 0.5923, 0.587, 0.8945], ["O", 0.9205, 0.394, 0.9311], ["Hf", 0.0524, 0.3786, 0.5329], ["O", 0.8455, 0.9144, 0.8556], ["O", 0.5498, 0.3047, 0.2162], ["Hf", 0.0342, 0.0632, 0.511], ["Ti", 0.5409, 0.0493, 0.0887], ["Hf", 0.7348, 0.4554, 0.873], ["N", 0.5184, 0.7501, 0.3693], ["O", 0.1001, 0.8786, 0.5288], ["O", 0.7715, 0.3018, 0.7723], ["O", 0.6226, 0.894, 0.5617], ["O", 0.1983, 0.6173, 0.7536], ["O", 0.7045, 0.9228, 0.306], ["Hf", 0.9212, 0.7484, 0.8688], ["Ti", 0.7963, 0.0291, 0.9857], ["Hf", 0.8895, 0.5463, 0.3556], ["Ti", 0.9993, 0.4194, 0.0748], ["O", 0.1367, 0.2497, 0.8692], ["N", 0.8972, 0.4707, 0.5386], ["O", 0.9145, 0.2368, 0.5844], ["O", 0.5276, 0.5287, 0.2609], ["N", 0.4368, 0.1704, 0.0302], ["N", 0.3973, 0.499, 0.7184], ["O", 0.4316, 0.8171, 0.7971], ["O", 0.1118, 0.5553, 0.0937], ["O", 0.0828, 0.7453, 0.9277], ["Hf", 0.7745, 0.9031, 0.678], ["Hf", 0.2048, 0.6248, 0.9425], ["Hf", 0.065, 0.2347, 0.2715], ["Ti", 0.3242, 0.0854, 0.3381], ["N", 0.7964, 0.6724, 0.4867], ["O", 0.6497, 0.7973, 0.7685], ["O", 0.7434, 0.2011, 0.389], ["O", 0.8804, 0.9362, 0.5179], ["N", 0.2926, 0.2344, 0.6902], ["O", 0.434, 0.025, 0.51], ["Hf", 0.2463, 0.1997, 0.0486], ["Hf", 0.384, 0.9854, 0.8552], ["O", 0.8507, 0.5828, 0.8125], ["O", 0.4386, 0.4458, 0.0569], ["Hf", 0.7617, 0.3182, 0.5417], ["O", 0.8992, 0.141, 0.9322], ["Ti", 0.445, 0.4976, 0.8827], ["Ti", 0.5172, 0.7868, 0.6409], ["O", 0.7527, 0.6552, 0.2661], ["O", 0.3161, 0.6635, 0.2181], ["O", 0.5708, 0.7147, 0.1096], ["O", 0.6955, 0.3693, 0.0409]]}, "run_times": ["r²SCAN and HSE06 on the channel's crystal in our DFT code (4 atoms): 11 s on 16 vCPUs (Intel Xeon).", "melt, quench and vibrations of the glass with PET-MAD, 6 runs (107 atoms): 1,925 to 3,617 s each on 4 vCPUs (AMD EPYC).", "r²SCAN relaxation of the glass in our DFT code, 6 runs (107 atoms): 217 to 420 s each on 16 vCPUs (AMD EPYC).", "levels of the glass in our DFT code, once with HSE06 and twice with dielectric-dependent PBE0, 6 runs (107 atoms): 442 to 1,060 s each on 16 vCPUs (AMD EPYC, Intel Xeon).", "melt and quench of the insulator on the channel with PET-MAD, 10 runs (289 atoms): 718 to 3,308 s each on 16 vCPUs (AMD EPYC, Intel Xeon).", "r²SCAN relaxation of the stack in our DFT code, 10 runs (379 atoms): 534 to 1,065 s each on 16 vCPUs (AMD EPYC, Intel Xeon)."]}